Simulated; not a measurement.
{"series": "Ions by the loss of Cl from MCl2(OSiH3), in the gas", "what_changes": "the central atom, M", "about": "These values are gathered from the members' own records, and the series may have further members that aren't given here. A pair of members is compared in the methods that have both. The methods disagree on it if two put it in opposite orders, each by more than any stated margin, and it's otherwise too close to tell if one is within that margin. Signs are counted likewise. A percentage is null where the mean size is within the margin. Agreement between methods doesn't show that they're right.", "quantities": [{"quantity": "the threshold at 0 K of dissociative attachment, with the electron on what is lost, in eV", "methods_and_checks": ["A threshold is the least energy that an electron has to bring for the parts at rest, with no barrier or resonance calculated, and a negative one means that the step gives out energy. Single points in PySCF, in a triple-zeta basis with diffuse functions (quadruple zeta for CCSD(T)), on ωB97X-D3(BJ) structures, with a shared spin–orbit shift and, unless the value is vertical, zero-point energy. A member may never have been made. Each ion has the lowest form that any start reached. Other isomers weren't searched for, and may lie lower. Thresholds of attachment aren't checked against measurements."], "members": [{"member": "e⁻ + BCl2(OSiH3) → BCl(OSiH3) + Cl⁻", "ωB97M-V": 1.63, "PBE0-D3(BJ)": 1.54, "r²SCAN-D4": 1.43, "B2GP-PLYP-D3(BJ)": 1.54, "CCSD(T)": 1.58}, {"member": "e⁻ + AlCl2(OSiH3) → AlCl(OSiH3) + Cl⁻", "ωB97M-V": 1.5, "PBE0-D3(BJ)": 1.35, "r²SCAN-D4": 1.35, "B2GP-PLYP-D3(BJ)": 1.44, "CCSD(T)": 1.5}, {"member": "e⁻ + GaCl2(OSiH3) → GaCl(OSiH3) + Cl⁻", "ωB97M-V": 0.58, "PBE0-D3(BJ)": 0.59, "r²SCAN-D4": 0.55, "B2GP-PLYP-D3(BJ)": 0.64, "CCSD(T)": 0.7}, {"member": "e⁻ + InCl2(OSiH3) → InCl(OSiH3) + Cl⁻", "ωB97M-V": 0.12, "PBE0-D3(BJ)": 0.09, "r²SCAN-D4": 0.03, "B2GP-PLYP-D3(BJ)": 0.11, "CCSD(T)": 0.17}, {"member": "e⁻ + SiCl2(OSiH3) → SiCl(OSiH3) + Cl⁻", "ωB97M-V": -0.96, "PBE0-D3(BJ)": -0.59, "r²SCAN-D4": -0.48, "B2GP-PLYP-D3(BJ)": -0.74, "CCSD(T)": -0.81}], "agreement": {"margin": 0.05, "all methods": {"on_each_member's_sign": {"agree": 4, "disagree": 0, "too_close_to_tell": 1}, "on_each_pair's_order": {"agree": 10, "disagree": 0}}, "PBE0-D3(BJ) against ωB97M-V": {"on_each_member's_sign": {"agree": 5, "disagree": 0}, "on_each_pair's_order": {"agree": 10, "disagree": 0}, "mean_difference": 0.022, "mean_absolute_difference_as_percent_of_the_mean_size": 13.6, "mean_absolute_difference_in_changes_between_members_as_percent_of_their_mean_size": 17.4}, "r²SCAN-D4 against ωB97M-V": {"on_each_member's_sign": {"agree": 4, "disagree": 0, "too_close_to_tell": 1}, "on_each_pair's_order": {"agree": 10, "disagree": 0}, "mean_difference": 0.002, "mean_absolute_difference_as_percent_of_the_mean_size": 19.8, "mean_absolute_difference_in_changes_between_members_as_percent_of_their_mean_size": 22.6}, "B2GP-PLYP-D3(BJ) against ωB97M-V": {"on_each_member's_sign": {"agree": 5, "disagree": 0}, "on_each_pair's_order": {"agree": 10, "disagree": 0}, "mean_difference": 0.024, "mean_absolute_difference_as_percent_of_the_mean_size": 9.2, "mean_absolute_difference_in_changes_between_members_as_percent_of_their_mean_size": 11.3}, "CCSD(T) against ωB97M-V": {"on_each_member's_sign": {"agree": 5, "disagree": 0}, "on_each_pair's_order": {"agree": 10, "disagree": 0}, "mean_difference": 0.054, "mean_absolute_difference_as_percent_of_the_mean_size": 7.7, "mean_absolute_difference_in_changes_between_members_as_percent_of_their_mean_size": 7.9}}}, {"quantity": "the threshold at 0 K of dissociative ionisation, in eV", "methods_and_checks": ["A threshold is the least energy that an electron has to bring for the parts at rest, with no barrier or resonance calculated, and a negative one means that the step gives out energy. Single points in PySCF, in a triple-zeta basis with diffuse functions (quadruple zeta for CCSD(T)), on ωB97X-D3(BJ) structures, with a shared spin–orbit shift and, unless the value is vertical, zero-point energy. A member may never have been made. Each ion has the lowest form that any start reached. Other isomers weren't searched for, and may lie lower. The check that follows covers only the members that are marked as within it. On 16 measured thresholds of dissociative ionisation (of halomethanes, three hydrides and three carbonyls), ωB97M-V is off by a mean of 0.25 eV (2.1%), which passes the limit of 3% that was set beforehand, as do its trends."], "members": [{"member": "e⁻ + BCl2(OSiH3) → BCl(OSiH3)⁺ + Cl + 2 e⁻", "ωB97M-V": 11.48, "PBE0-D3(BJ)": 11.55, "r²SCAN-D4": 11.58, "B2GP-PLYP-D3(BJ)": 11.39, "CCSD(T)": 11.5}, {"member": "e⁻ + AlCl2(OSiH3) → AlCl(OSiH3)⁺ + Cl + 2 e⁻", "ωB97M-V": 12.43, "PBE0-D3(BJ)": 12.43, "r²SCAN-D4": 12.53, "B2GP-PLYP-D3(BJ)": 12.36, "CCSD(T)": 12.46}, {"member": "e⁻ + GaCl2(OSiH3) → GaCl(OSiH3)⁺ + Cl + 2 e⁻", "ωB97M-V": 12.0, "PBE0-D3(BJ)": 11.98, "r²SCAN-D4": 12.1, "B2GP-PLYP-D3(BJ)": 11.93, "CCSD(T)": 12.03}, {"member": "e⁻ + InCl2(OSiH3) → InCl(OSiH3)⁺ + Cl + 2 e⁻", "ωB97M-V": 11.6, "PBE0-D3(BJ)": 11.53, "r²SCAN-D4": 11.63, "B2GP-PLYP-D3(BJ)": 11.51, "CCSD(T)": 11.61}, {"member": "e⁻ + SiCl2(OSiH3) → SiCl(OSiH3)⁺ + Cl + 2 e⁻", "ωB97M-V": 11.76, "PBE0-D3(BJ)": 11.87, "r²SCAN-D4": 11.91, "B2GP-PLYP-D3(BJ)": 11.74, "CCSD(T)": 11.83}], "agreement": {"margin": 0.05, "all methods": {"on_each_member's_sign": {"agree": 5, "disagree": 0}, "on_each_pair's_order": {"agree": 9, "disagree": 0, "too_close_to_tell": 1}}, "PBE0-D3(BJ) against ωB97M-V": {"on_each_member's_sign": {"agree": 5, "disagree": 0}, "on_each_pair's_order": {"agree": 9, "disagree": 0, "too_close_to_tell": 1}, "mean_difference": 0.018, "mean_absolute_difference_as_percent_of_the_mean_size": 0.5, "mean_absolute_difference_in_changes_between_members_as_percent_of_their_mean_size": 19.6}, "r²SCAN-D4 against ωB97M-V": {"on_each_member's_sign": {"agree": 5, "disagree": 0}, "on_each_pair's_order": {"agree": 9, "disagree": 0, "too_close_to_tell": 1}, "mean_difference": 0.096, "mean_absolute_difference_as_percent_of_the_mean_size": 0.8, "mean_absolute_difference_in_changes_between_members_as_percent_of_their_mean_size": 10.4}, "B2GP-PLYP-D3(BJ) against ωB97M-V": {"on_each_member's_sign": {"agree": 5, "disagree": 0}, "on_each_pair's_order": {"agree": 10, "disagree": 0}, "mean_difference": -0.068, "mean_absolute_difference_as_percent_of_the_mean_size": 0.6, "mean_absolute_difference_in_changes_between_members_as_percent_of_their_mean_size": 7.0}, "CCSD(T) against ωB97M-V": {"on_each_member's_sign": {"agree": 5, "disagree": 0}, "on_each_pair's_order": {"agree": 10, "disagree": 0}, "mean_difference": 0.032, "mean_absolute_difference_as_percent_of_the_mean_size": 0.3, "mean_absolute_difference_in_changes_between_members_as_percent_of_their_mean_size": 5.7}}}, {"quantity": "the threshold at 0 K of dissociative attachment, with the electron on what remains, in eV", "methods_and_checks": ["A threshold is the least energy that an electron has to bring for the parts at rest, with no barrier or resonance calculated, and a negative one means that the step gives out energy. Single points in PySCF, in a triple-zeta basis with diffuse functions (quadruple zeta for CCSD(T)), on ωB97X-D3(BJ) structures, with a shared spin–orbit shift and, unless the value is vertical, zero-point energy. A member may never have been made. Each ion has the lowest form that any start reached. Other isomers weren't searched for, and may lie lower. Thresholds of attachment aren't checked against measurements."], "members": [{"member": "e⁻ + BCl2(OSiH3) → BCl(OSiH3)⁻ (rearranged) + Cl", "note": "BCl(OSiH3)⁻ has 1 stretched or broken Si–O bond (3.02 Å) and 1 new B–Si contact at a bonding distance (2.03 Å). So this value isn't comparable with an intact ion's.", "ωB97M-V": 2.59, "PBE0-D3(BJ)": 2.5, "r²SCAN-D4": 2.52, "B2GP-PLYP-D3(BJ)": 2.55, "CCSD(T)": 2.51}, {"member": "e⁻ + AlCl2(OSiH3) → AlCl(OSiH3)⁻ + Cl", "ωB97M-V": 2.83, "PBE0-D3(BJ)": 2.83, "r²SCAN-D4": 2.99, "B2GP-PLYP-D3(BJ)": 2.91, "CCSD(T)": 2.86}, {"member": "e⁻ + GaCl2(OSiH3) → GaCl(OSiH3)⁻ + Cl", "ωB97M-V": 1.12, "PBE0-D3(BJ)": 1.21, "r²SCAN-D4": 1.24, "B2GP-PLYP-D3(BJ)": 1.23, "CCSD(T)": 1.2}, {"member": "e⁻ + InCl2(OSiH3) → InCl(OSiH3)⁻ + Cl", "ωB97M-V": 0.39, "PBE0-D3(BJ)": 0.4, "r²SCAN-D4": 0.4, "B2GP-PLYP-D3(BJ)": 0.3, "CCSD(T)": 0.34}, {"member": "e⁻ + SiCl2(OSiH3) → SiCl(OSiH3)⁻ + Cl", "ωB97M-V": 2.04, "PBE0-D3(BJ)": 2.13, "r²SCAN-D4": 2.22, "B2GP-PLYP-D3(BJ)": 2.13, "CCSD(T)": 2.05}], "agreement": {"margin": 0.05, "all methods": {"on_each_member's_sign": {"agree": 5, "disagree": 0}, "on_each_pair's_order": {"agree": 10, "disagree": 0}}, "PBE0-D3(BJ) against ωB97M-V": {"on_each_member's_sign": {"agree": 5, "disagree": 0}, "on_each_pair's_order": {"agree": 10, "disagree": 0}, "mean_difference": 0.02, "mean_absolute_difference_as_percent_of_the_mean_size": 3.1, "mean_absolute_difference_in_changes_between_members_as_percent_of_their_mean_size": 7.1}, "r²SCAN-D4 against ωB97M-V": {"on_each_member's_sign": {"agree": 5, "disagree": 0}, "on_each_pair's_order": {"agree": 10, "disagree": 0}, "mean_difference": 0.08, "mean_absolute_difference_as_percent_of_the_mean_size": 6.0, "mean_absolute_difference_in_changes_between_members_as_percent_of_their_mean_size": 10.2}, "B2GP-PLYP-D3(BJ) against ωB97M-V": {"on_each_member's_sign": {"agree": 5, "disagree": 0}, "on_each_pair's_order": {"agree": 10, "disagree": 0}, "mean_difference": 0.03, "mean_absolute_difference_as_percent_of_the_mean_size": 4.6, "mean_absolute_difference_in_changes_between_members_as_percent_of_their_mean_size": 8.3}, "CCSD(T) against ωB97M-V": {"on_each_member's_sign": {"agree": 5, "disagree": 0}, "on_each_pair's_order": {"agree": 10, "disagree": 0}, "mean_difference": -0.002, "mean_absolute_difference_as_percent_of_the_mean_size": 2.8, "mean_absolute_difference_in_changes_between_members_as_percent_of_their_mean_size": 6.3}}}]}